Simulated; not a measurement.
{"formula": "Hf(HPO3)2", "space_group": "P-3", "property": "Bader charges", "method": {"name": "r²SCAN+rVV10, with Bader's analysis of the density", "program": "our DFT code", "known_error": "In our tests on over 100 crystals, our DFT code's and VASP's mean charges of an element differed by 0.01 e in the median, and by about 0.3 e at most, in perchlorates, where our DFT code's match a calculation with all the electrons."}, "notes": ["A Bader charge is not an oxidation state: in a salt it's usually smaller, and in an alloy it also counts how the atoms share the space.", "Our own script averages the atoms' charges, and gives any maximum of the density on a bond between two like atoms of a non-metal or metalloid to those atoms.", "The values leave out spin–orbit coupling.", "The remaining notes are on the crystal's structure and ground state.", "The gap in r²SCAN+rVV10 is typically 20 to 30% too narrow, by our tests."], "values": {"mean_charges_e": {"Hf": 2.87, "H": -0.57, "P": 3.7, "O": -1.52}, "mean_basin_volumes_Å3": {"Hf": 9.8, "H": 9.0, "P": 3.6, "O": 16.5}}, "structure": {"cell": {"a": 5.382, "c": 5.347}, "sites": [["Hf", "1a", 0, 0, 0], ["H", "2d", "1/3", "2/3", 0.4361], ["P", "2d", "1/3", "2/3", 0.6966], ["O", "6g", 0.1363, 0.3582, 0.78]], "relaxed_in": "r²SCAN+rVV10", "starting_structure": "a calculated one from the Open Quantum Materials Database"}, "ground_state": {"method": "r²SCAN+rVV10", "program": "our DFT code", "energy_above_hull_meV_per_atom": 0, "magnetic_order": "none"}, "run_times": {"this_property": ["Our DFT code, r²SCAN+rVV10 single point with Bader charges (11 atoms, 324 k-points): 19 s on 4 vCPUs (Intel Xeon)."]}}